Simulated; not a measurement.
{"material": "amorphous Ca₀.₈Si₀.₂O₁.₀₃N₀.₁₁ on 4H-SiC", "family": "amorphous insulators on GaN and silicon carbide", "design": {"channel": "4H-SiC", "host": "Ca", "guest": "Si", "share": 0.2, "nitrogen": 0.1}, "what": "one periodic stack of amorphous Ca₀.₈Si₀.₂O₁.₀₃N₀.₁₁ and 4H-SiC(0001), with two interfaces", "formula": "Ca40C120H24N6O63Si130", "method": "Quenched from the melt with the learned potential PET-MAD, and partly relaxed in r²SCAN with the channel's inner planes held. The barriers use this stack's line-up, HSE06 edges for the channel, and dielectric-dependent PBE0 edges for the vibrating glass. The channel is two mirrored halves, whose backs are capped with hydrogen and face each other across a gap.", "check_against_measurements": {"summary": "Barriers for holes were compared with 18 photoemission values from three groups, mostly of simple oxides on GaN. A change of insulator within one group's values was 0.63 eV off, against 1.03 eV for predicting no change, but among the metal oxides alone it was hardly better than predicting no change. Barriers for electrons failed the same check (1.6 eV off, no better than no change), and oxynitrides, the interface's own dipole and the other properties are unchecked.", "properties": {"barrier for holes": {"bar": "missed, with an error in a change of 0.63 eV, where 0.5 was allowed and predicting no change gives 1.03", "least_change_taken_as_resolved": "0.65 eV"}}, "failed": {"barrier for electrons": "an error in a change of 1.63 eV, against a bar of 0.50 and 1.60 for predicting no change"}}, "caveats": ["By our own rule, a cell is partly crystallised if its cations' strongest Bragg peak is over half a perfect crystal's. Glassy ones have 0.15 to 0.4 of it, and some lie between.", "The hybrid's gaps of these glasses can miss those of real films by about 2 eV either way. Silica's is 9.9 eV against a measured 8.9 (Afanas'ev and Stesmans, 2000), and MgO's barriers on GaN are 2.3 eV for holes and 0.1 for electrons, against a measured 1.2 and 2.8 (Supardan and colleagues, 2019)."], "caution": "Some of these results are doubtful; see the notes after them.", "quench_ps": 13.8, "partly_crystallised": false, "strongest_bragg_peak_of_the_cations": 0.264, "barriers_ev": {"electrons": 1.305, "holes": -0.005}, "r2scan_gap_at_one_k_point_ev": 0.114, "largest_force_left_ev_angstrom": 0.113, "structure_from_learned_potential": {"lattice_angstrom": [[9.228, 5.328, 0.0], [-9.228, 5.328, 0.0], [0.0, 0.0, 51.003]], "sites_fractional": [["Si", 0.0047, 0.5092, 0.5374], ["Si", 0.1695, 0.8396, 0.5392], ["Si", 0.9991, 0.0004, 0.5404], ["Si", 0.1677, 0.3312, 0.5311], ["Si", 0.3306, 0.666, 0.5395], ["Si", 0.3366, 0.1694, 0.5379], ["Si", 0.5047, 0.5003, 0.5302], ["Si", 0.6658, 0.8326, 0.5397], ["Si", 0.5026, 0.0029, 0.5394], ["Si", 0.6733, 0.3374, 0.538], ["Si", 0.8377, 0.6677, 0.5392], ["Si", 0.8373, 0.171, 0.5391], ["C", 0.1709, 0.6719, 0.5251], ["C", 0.3375, 0.0042, 0.5255], ["C", 0.1667, 0.164, 0.5251], ["C", 0.336, 0.5012, 0.5251], ["C", 0.4994, 0.8322, 0.5267], ["C", 0.5035, 0.3338, 0.5243], ["C", 0.6699, 0.6693, 0.5256], ["C", 0.833, 0.0007, 0.5266], ["C", 0.6703, 0.1687, 0.5256], ["C", 0.8365, 0.5033, 0.5248], ["C", 0.0004, 0.8363, 0.526], ["C", 0.003, 0.3376, 0.5251], ["Si", 0.1677, 0.6687, 0.4885], ["Si", 0.334, 0.0002, 0.4886], ["Si", 0.1657, 0.1644, 0.4877], ["Si", 0.3335, 0.5009, 0.4869], ["Si", 0.4996, 0.8339, 0.4891], ["Si", 0.5009, 0.3325, 0.4872], ["Si", 0.6684, 0.6682, 0.4877], ["Si", 0.8326, 0.9997, 0.4891], ["Si", 0.6672, 0.1664, 0.4886], ["Si", 0.8345, 0.5011, 0.4882], ["Si", 0.0001, 0.8338, 0.489], ["Si", 0.9994, 0.3336, 0.4876], ["C", 0.1667, 0.5, 0.4757], ["C", 0.3333, 0.8333, 0.4757], ["C", 0.1667, 1.0, 0.4757], ["C", 0.3333, 0.3333, 0.4757], ["C", 0.5, 0.6667, 0.4757], ["C", 0.5, 0.1667, 0.4757], ["C", 0.6667, 0.5, 0.4757], ["C", 0.8333, 0.8333, 0.4757], ["C", 0.6667, 1.0, 0.4757], ["C", 0.8333, 0.3333, 0.4757], ["C", 0.0, 0.6667, 0.4757], ["C", 0.0, 0.1667, 0.4757], ["Si", 0.1667, 0.5, 0.4386], ["Si", 0.3333, 0.8333, 0.4386], ["Si", 0.1667, 1.0, 0.4386], ["Si", 0.3333, 0.3333, 0.4386], ["Si", 0.5, 0.6667, 0.4386], ["Si", 0.5, 0.1667, 0.4386], ["Si", 0.6667, 0.5, 0.4386], ["Si", 0.8333, 0.8333, 0.4386], ["Si", 0.6667, 1.0, 0.4386], ["Si", 0.8333, 0.3333, 0.4386], ["Si", 0.0, 0.6667, 0.4386], ["Si", 0.0, 0.1667, 0.4386], ["C", 0.1667, 0.6667, 0.4262], ["C", 0.3333, 0.0, 0.4262], ["C", 0.1667, 0.1667, 0.4262], ["C", 0.3333, 0.5, 0.4262], ["C", 0.5, 0.8333, 0.4262], ["C", 0.5, 0.3333, 0.4262], ["C", 0.6667, 0.6667, 0.4262], ["C", 0.8333, 0.0, 0.4262], ["C", 0.6667, 0.1667, 0.4262], ["C", 0.8333, 0.5, 0.4262], ["C", 0.0, 0.8333, 0.4262], ["C", 0.0, 0.3333, 0.4262], ["Si", 0.1667, 0.6667, 0.3892], ["Si", 0.3333, 0.0, 0.3892], ["Si", 0.1667, 0.1667, 0.3892], ["Si", 0.3333, 0.5, 0.3892], ["Si", 0.5, 0.8333, 0.3892], ["Si", 0.5, 0.3333, 0.3892], ["Si", 0.6667, 0.6667, 0.3892], ["Si", 0.8333, 0.0, 0.3892], ["Si", 0.6667, 0.1667, 0.3892], ["Si", 0.8333, 0.5, 0.3892], ["Si", 0.0, 0.8333, 0.3892], ["Si", 0.0, 0.3333, 0.3892], ["C", 1.0, 0.5, 0.377], ["C", 0.1667, 0.8333, 0.377], ["C", 0.0, 0.0, 0.377], ["C", 0.1667, 0.3333, 0.377], ["C", 0.3333, 0.6667, 0.377], ["C", 0.3333, 0.1667, 0.377], ["C", 0.5, 0.5, 0.377], ["C", 0.6667, 0.8333, 0.377], ["C", 0.5, 1.0, 0.377], ["C", 0.6667, 0.3333, 0.377], ["C", 0.8333, 0.6667, 0.377], ["C", 0.8333, 0.1667, 0.377], ["Si", 1.0, 0.5, 0.3398], ["Si", 0.1667, 0.8333, 0.3398], ["Si", 0.0, 0.0, 0.3398], ["Si", 0.1667, 0.3333, 0.3398], ["Si", 0.3333, 0.6667, 0.3398], ["Si", 0.3333, 0.1667, 0.3398], ["Si", 0.5, 0.5, 0.3398], ["Si", 0.6667, 0.8333, 0.3398], ["Si", 0.5, 1.0, 0.3398], ["Si", 0.6667, 0.3333, 0.3398], ["Si", 0.8333, 0.6667, 0.3398], ["Si", 0.8333, 0.1667, 0.3398], ["C", 0.1667, 0.6667, 0.3275], ["C", 0.3333, 0.0, 0.3275], ["C", 0.1667, 0.1667, 0.3275], ["C", 0.3333, 0.5, 0.3275], ["C", 0.5, 0.8333, 0.3275], ["C", 0.5, 0.3333, 0.3275], ["C", 0.6667, 0.6667, 0.3275], ["C", 0.8333, 0.0, 0.3275], ["C", 0.6667, 0.1667, 0.3275], ["C", 0.8333, 0.5, 0.3275], ["C", 0.0, 0.8333, 0.3275], ["C", 0.0, 0.3333, 0.3275], ["H", 0.1667, 0.6667, 0.3065], ["H", 0.3333, 0.0, 0.3065], ["H", 0.1667, 0.1667, 0.3065], ["H", 0.3333, 0.5, 0.3065], ["H", 0.5, 0.8333, 0.3065], ["H", 0.5, 0.3333, 0.3065], ["H", 0.6667, 0.6667, 0.3065], ["H", 0.8333, 0.0, 0.3065], ["H", 0.6667, 0.1667, 0.3065], ["H", 0.8333, 0.5, 0.3065], ["H", 0.0, 0.8333, 0.3065], ["H", 0.0, 0.3333, 0.3065], ["Si", 0.9977, 0.5019, 0.9984], ["Si", 0.1681, 0.8353, 0.997], ["Si", 0.0021, 0.0025, 0.9988], ["Si", 0.1662, 0.3321, 0.9991], ["Si", 0.3404, 0.6673, 0.999], ["Si", 0.3363, 0.1736, 0.9983], ["Si", 0.5024, 0.5002, 0.0077], ["Si", 0.6649, 0.8357, 0.9988], ["Si", 0.497, 0.0003, 0.9999], ["Si", 0.674, 0.3369, 0.9952], ["Si", 0.8332, 0.6663, 0.9996], ["Si", 0.8324, 0.1665, 0.0079], ["C", 0.1698, 0.6677, 0.0103], ["C", 0.3312, 0.0029, 0.0113], ["C", 0.1675, 0.1681, 0.0119], ["C", 0.3326, 0.4983, 0.0128], ["C", 0.5008, 0.8349, 0.0124], ["C", 0.5059, 0.334, 0.0119], ["C", 0.6678, 0.6709, 0.0126], ["C", 0.8338, 0.9988, 0.0124], ["C", 0.6655, 0.1681, 0.0122], ["C", 0.8337, 0.5007, 0.0119], ["C", 0.0014, 0.8347, 0.0111], ["C", 0.001, 0.3358, 0.0122], ["Si", 0.1671, 0.6679, 0.0483], ["Si", 0.3315, 0.9996, 0.0486], ["Si", 0.167, 0.1664, 0.0489], ["Si", 0.3326, 0.4996, 0.0501], ["Si", 0.4997, 0.8336, 0.0491], ["Si", 0.5015, 0.3327, 0.0495], ["Si", 0.6673, 0.6679, 0.05], ["Si", 0.8333, 0.999, 0.05], ["Si", 0.6659, 0.1675, 0.0497], ["Si", 0.8334, 0.5, 0.0487], ["Si", 0.0016, 0.8337, 0.0486], ["Si", 0.0007, 0.3346, 0.0499], ["C", 0.1667, 0.5, 0.0616], ["C", 0.3333, 0.8333, 0.0616], ["C", 0.1667, 1.0, 0.0616], ["C", 0.3333, 0.3333, 0.0616], ["C", 0.5, 0.6667, 0.0616], ["C", 0.5, 0.1667, 0.0616], ["C", 0.6667, 0.5, 0.0616], ["C", 0.8333, 0.8333, 0.0616], ["C", 0.6667, 1.0, 0.0616], ["C", 0.8333, 0.3333, 0.0616], ["C", 0.0, 0.6667, 0.0616], ["C", 0.0, 0.1667, 0.0616], ["Si", 0.1667, 0.5, 0.0987], ["Si", 0.3333, 0.8333, 0.0987], ["Si", 0.1667, 1.0, 0.0987], ["Si", 0.3333, 0.3333, 0.0987], ["Si", 0.5, 0.6667, 0.0987], ["Si", 0.5, 0.1667, 0.0987], ["Si", 0.6667, 0.5, 0.0987], ["Si", 0.8333, 0.8333, 0.0987], ["Si", 0.6667, 1.0, 0.0987], ["Si", 0.8333, 0.3333, 0.0987], ["Si", 0.0, 0.6667, 0.0987], ["Si", 0.0, 0.1667, 0.0987], ["C", 0.1667, 0.6667, 0.1111], ["C", 0.3333, 0.0, 0.1111], ["C", 0.1667, 0.1667, 0.1111], ["C", 0.3333, 0.5, 0.1111], ["C", 0.5, 0.8333, 0.1111], ["C", 0.5, 0.3333, 0.1111], ["C", 0.6667, 0.6667, 0.1111], ["C", 0.8333, 0.0, 0.1111], ["C", 0.6667, 0.1667, 0.1111], ["C", 0.8333, 0.5, 0.1111], ["C", 0.0, 0.8333, 0.1111], ["C", 0.0, 0.3333, 0.1111], ["Si", 0.1667, 0.6667, 0.1481], ["Si", 0.3333, 0.0, 0.1481], ["Si", 0.1667, 0.1667, 0.1481], ["Si", 0.3333, 0.5, 0.1481], ["Si", 0.5, 0.8333, 0.1481], ["Si", 0.5, 0.3333, 0.1481], ["Si", 0.6667, 0.6667, 0.1481], ["Si", 0.8333, 0.0, 0.1481], ["Si", 0.6667, 0.1667, 0.1481], ["Si", 0.8333, 0.5, 0.1481], ["Si", 0.0, 0.8333, 0.1481], ["Si", 0.0, 0.3333, 0.1481], ["C", 1.0, 0.5, 0.1603], ["C", 0.1667, 0.8333, 0.1603], ["C", 0.0, 0.0, 0.1603], ["C", 0.1667, 0.3333, 0.1603], ["C", 0.3333, 0.6667, 0.1603], ["C", 0.3333, 0.1667, 0.1603], ["C", 0.5, 0.5, 0.1603], ["C", 0.6667, 0.8333, 0.1603], ["C", 0.5, 1.0, 0.1603], ["C", 0.6667, 0.3333, 0.1603], ["C", 0.8333, 0.6667, 0.1603], ["C", 0.8333, 0.1667, 0.1603], ["Si", 1.0, 0.5, 0.1975], ["Si", 0.1667, 0.8333, 0.1975], ["Si", 0.0, 0.0, 0.1975], ["Si", 0.1667, 0.3333, 0.1975], ["Si", 0.3333, 0.6667, 0.1975], ["Si", 0.3333, 0.1667, 0.1975], ["Si", 0.5, 0.5, 0.1975], ["Si", 0.6667, 0.8333, 0.1975], ["Si", 0.5, 1.0, 0.1975], ["Si", 0.6667, 0.3333, 0.1975], ["Si", 0.8333, 0.6667, 0.1975], ["Si", 0.8333, 0.1667, 0.1975], ["C", 0.1667, 0.6667, 0.2098], ["C", 0.3333, 0.0, 0.2098], ["C", 0.1667, 0.1667, 0.2098], ["C", 0.3333, 0.5, 0.2098], ["C", 0.5, 0.8333, 0.2098], ["C", 0.5, 0.3333, 0.2098], ["C", 0.6667, 0.6667, 0.2098], ["C", 0.8333, 0.0, 0.2098], ["C", 0.6667, 0.1667, 0.2098], ["C", 0.8333, 0.5, 0.2098], ["C", 0.0, 0.8333, 0.2098], ["C", 0.0, 0.3333, 0.2098], ["H", 0.1667, 0.6667, 0.2308], ["H", 0.3333, 0.0, 0.2308], ["H", 0.1667, 0.1667, 0.2308], ["H", 0.3333, 0.5, 0.2308], ["H", 0.5, 0.8333, 0.2308], ["H", 0.5, 0.3333, 0.2308], ["H", 0.6667, 0.6667, 0.2308], ["H", 0.8333, 0.0, 0.2308], ["H", 0.6667, 0.1667, 0.2308], ["H", 0.8333, 0.5, 0.2308], ["H", 0.0, 0.8333, 0.2308], ["H", 0.0, 0.3333, 0.2308], ["O", 0.016, 0.9499, 0.7955], ["Ca", 0.0071, 0.9115, 0.7043], ["O", 0.498, 0.352, 0.6798], ["Ca", 0.6723, 0.3137, 0.7487], ["O", 0.0307, 0.2373, 0.6638], ["O", 0.0015, 0.7355, 0.628], ["Si", 0.3042, 0.1529, 0.83], ["O", 0.4182, 0.2351, 0.7476], ["O", 0.1306, 0.8631, 0.6727], ["O", 0.8802, 0.8153, 0.8415], ["O", 0.0105, 0.5119, 0.5688], ["O", 0.2586, 0.7629, 0.9206], ["O", 0.8313, 0.3755, 0.6765], ["O", 0.0042, 0.7682, 0.9206], ["Ca", 0.3548, 0.6914, 0.8811], ["O", 0.8591, 0.6564, 0.7033], ["O", 0.8522, 0.9696, 0.6815], ["Ca", 0.6921, 0.0075, 0.5942], ["N", 0.3218, 0.3635, 0.6234], ["Ca", 0.2137, 0.4873, 0.6479], ["O", 0.5493, 0.6149, 0.8685], ["Si", 0.5925, 0.8019, 0.7672], ["O", 0.4191, 0.1903, 0.8555], ["O", 0.5438, 0.8955, 0.8595], ["O", 0.7692, 0.8363, 0.8963], ["Ca", 0.3948, 0.4304, 0.7802], ["Ca", 0.2609, 0.2239, 0.6663], ["O", 0.8678, 0.0346, 0.8229], ["N", 0.1353, 0.0612, 0.8441], ["Ca", 0.9784, 0.6073, 0.6697], ["O", 0.5138, 0.0089, 0.5712], ["O", 0.5439, 0.7109, 0.697], ["Ca", 0.8596, 0.8189, 0.6023], ["Si", 0.1104, 0.3298, 0.8989], ["O", 0.0362, 0.4695, 0.6216], ["O", 0.1738, 0.8478, 0.5702], ["Ca", 0.7578, 0.0394, 0.8864], ["O", 0.4953, 0.6871, 0.9135], ["O", 0.3529, 0.4294, 0.7303], ["Ca", 0.8337, 0.2355, 0.9463], ["O", 0.2476, 0.0118, 0.9217], ["O", 0.8081, 0.0429, 0.6335], ["O", 0.5501, 0.9836, 0.6771], ["O", 0.1652, 0.3413, 0.9678], ["Si", 0.9351, 0.0645, 0.6551], ["O", 0.2029, 0.147, 0.7097], ["Ca", 0.8322, 0.5332, 0.9373], ["Ca", 0.4505, 0.5068, 0.9435], ["Ca", 0.0242, 0.9287, 0.8819], ["O", 0.9325, 0.4969, 0.7363], ["O", 0.8288, 0.6619, 0.5705], ["Ca", 0.4995, 0.0553, 0.8401], ["O", 0.7316, 0.5566, 0.7487], ["O", 0.2671, 0.9687, 0.6276], ["O", 0.4941, 0.003, 0.9688], ["O", 0.7211, 0.1878, 0.7229], ["O", 0.9886, 0.4903, 0.9667], ["O", 0.6597, 0.0818, 0.92], ["Ca", 0.2226, 0.0215, 0.7729], ["Si", 0.1068, 0.8948, 0.642], ["Ca", 0.8456, 0.2789, 0.6408], ["N", 0.0447, 0.0123, 0.6403], ["Ca", 0.5921, 0.5408, 0.7078], ["Ca", 0.1936, 0.1341, 0.6024], ["O", 0.0054, 0.015, 0.5721], ["Ca", 0.6695, 0.9567, 0.7124], ["Si", 0.9813, 0.9706, 0.8267], ["O", 0.1675, 0.8328, 0.9647], ["O", 0.9986, 0.3693, 0.9144], ["Si", 0.6231, 0.6744, 0.8971], ["O", 0.3163, 0.6334, 0.5708], ["O", 0.3838, 0.7218, 0.6313], ["Ca", 0.4677, 0.6174, 0.6019], ["Ca", 0.8382, 0.8312, 0.9409], ["N", 0.6803, 0.3279, 0.9627], ["Ca", 0.6178, 0.8175, 0.657], ["Ca", 0.1674, 0.1613, 0.9399], ["Ca", 0.5076, 0.8596, 0.9403], ["O", 0.3489, 0.2018, 0.9671], ["O", 0.3442, 0.1902, 0.5689], ["Ca", 0.6044, 0.2112, 0.6852], ["O", 0.0234, 0.1497, 0.8979], ["O", 0.6633, 0.819, 0.5716], ["Ca", 0.4905, 0.1494, 0.9383], ["O", 0.1873, 0.4344, 0.8737], ["O", 0.3639, 0.655, 0.9679], ["Ca", 0.172, 0.5345, 0.9416], ["O", 0.6705, 0.8388, 0.9673], ["O", 0.0034, 0.7849, 0.7459], ["N", 0.7571, 0.916, 0.7575], ["O", 0.8577, 0.189, 0.5708], ["Ca", 0.0831, 0.3755, 0.5876], ["O", 0.662, 0.6813, 0.6274], ["O", 0.344, 0.0502, 0.8104], ["Ca", 0.9485, 0.1067, 0.7797], ["Ca", 0.3347, 0.8409, 0.663], ["Ca", 0.9498, 0.3446, 0.7064], ["Ca", 0.846, 0.4997, 0.5975], ["Ca", 0.6608, 0.7947, 0.8362], ["O", 0.1686, 0.2055, 0.759], ["Ca", 0.2102, 0.7331, 0.6014], ["O", 0.6739, 0.3201, 0.6245], ["O", 0.1789, 0.5938, 0.6844], ["Si", 0.8926, 0.6237, 0.7331], ["Ca", 0.336, 0.6279, 0.7168], ["Si", 0.1713, 0.8445, 0.9314], ["Si", 0.2849, 0.2536, 0.7341], ["Ca", 0.367, 0.381, 0.8609], ["O", 0.6536, 0.5705, 0.9166], ["O", 0.6701, 0.3434, 0.5691], ["N", 0.3396, 0.3141, 0.8171], ["O", 0.5794, 0.6934, 0.7911], ["Ca", 0.5037, 0.1811, 0.5959], ["O", 0.817, 0.6642, 0.9685], ["O", 0.2561, 0.3772, 0.918], ["Ca", 0.8307, 0.7546, 0.7768], ["O", 0.4473, 0.77, 0.7534], ["O", 0.994, 0.0091, 0.9672], ["Ca", 0.568, 0.447, 0.6398]]}, "structure_after_r2scan": {"lattice_angstrom": [[9.228, 5.328, 0.0], [-9.228, 5.328, 0.0], [0.0, 0.0, 51.003]], "sites_fractional": [["Si", 0.0014, 0.5073, 0.5379], ["Si", 0.1674, 0.8376, 0.5391], ["Si", 0.9933, 0.9956, 0.5401], ["Si", 0.1658, 0.3295, 0.5297], ["Si", 0.3268, 0.6644, 0.5392], ["Si", 0.3325, 0.1663, 0.5379], ["Si", 0.5026, 0.498, 0.5303], ["Si", 0.6621, 0.8291, 0.5392], ["Si", 0.4998, 0.9994, 0.5387], ["Si", 0.6684, 0.3327, 0.5379], ["Si", 0.8342, 0.6639, 0.5391], ["Si", 0.8337, 0.1673, 0.5387], ["C", 0.1671, 0.6694, 0.5251], ["C", 0.335, 0.0022, 0.5254], ["C", 0.1629, 0.1615, 0.5252], ["C", 0.334, 0.4996, 0.5249], ["C", 0.4963, 0.8293, 0.5263], ["C", 0.4997, 0.3311, 0.5244], ["C", 0.6675, 0.6667, 0.5253], ["C", 0.8297, 0.9979, 0.5262], ["C", 0.6677, 0.166, 0.5253], ["C", 0.833, 0.4994, 0.525], ["C", 0.9979, 0.8332, 0.5261], ["C", 0.0012, 0.3358, 0.5254], ["Si", 0.167, 0.6686, 0.4886], ["Si", 0.3338, 0.0, 0.4887], ["Si", 0.1651, 0.1639, 0.4876], ["Si", 0.3336, 0.501, 0.4866], ["Si", 0.4989, 0.8334, 0.489], ["Si", 0.5006, 0.3322, 0.4873], ["Si", 0.668, 0.6675, 0.4877], ["Si", 0.8316, 0.9989, 0.489], ["Si", 0.6668, 0.1659, 0.4886], ["Si", 0.8341, 0.5006, 0.4884], ["Si", 0.9994, 0.8329, 0.4891], ["Si", 0.9991, 0.3334, 0.4875], ["C", 0.1667, 0.5, 0.4757], ["C", 0.3333, 0.8333, 0.4757], ["C", 0.1667, 1.0, 0.4757], ["C", 0.3333, 0.3333, 0.4757], ["C", 0.5, 0.6667, 0.4757], ["C", 0.5, 0.1667, 0.4757], ["C", 0.6667, 0.5, 0.4757], ["C", 0.8333, 0.8333, 0.4757], ["C", 0.6667, 1.0, 0.4757], ["C", 0.8333, 0.3333, 0.4757], ["C", 0.0, 0.6667, 0.4757], ["C", 0.0, 0.1667, 0.4757], ["Si", 0.1667, 0.5, 0.4386], ["Si", 0.3333, 0.8333, 0.4386], ["Si", 0.1667, 1.0, 0.4386], ["Si", 0.3333, 0.3333, 0.4386], ["Si", 0.5, 0.6667, 0.4386], ["Si", 0.5, 0.1667, 0.4386], ["Si", 0.6667, 0.5, 0.4386], ["Si", 0.8333, 0.8333, 0.4386], ["Si", 0.6667, 1.0, 0.4386], ["Si", 0.8333, 0.3333, 0.4386], ["Si", 0.0, 0.6667, 0.4386], ["Si", 0.0, 0.1667, 0.4386], ["C", 0.1667, 0.6667, 0.4262], ["C", 0.3333, 0.0, 0.4262], ["C", 0.1667, 0.1667, 0.4262], ["C", 0.3333, 0.5, 0.4262], ["C", 0.5, 0.8333, 0.4262], ["C", 0.5, 0.3333, 0.4262], ["C", 0.6667, 0.6667, 0.4262], ["C", 0.8333, 0.0, 0.4262], ["C", 0.6667, 0.1667, 0.4262], ["C", 0.8333, 0.5, 0.4262], ["C", 0.0, 0.8333, 0.4262], ["C", 0.0, 0.3333, 0.4262], ["Si", 0.1667, 0.6667, 0.3892], ["Si", 0.3333, 0.0, 0.3892], ["Si", 0.1667, 0.1667, 0.3892], ["Si", 0.3333, 0.5, 0.3892], ["Si", 0.5, 0.8333, 0.3892], ["Si", 0.5, 0.3333, 0.3892], ["Si", 0.6667, 0.6667, 0.3892], ["Si", 0.8333, 0.0, 0.3892], ["Si", 0.6667, 0.1667, 0.3892], ["Si", 0.8333, 0.5, 0.3892], ["Si", 0.0, 0.8333, 0.3892], ["Si", 0.0, 0.3333, 0.3892], ["C", 1.0, 0.5, 0.377], ["C", 0.1667, 0.8333, 0.377], ["C", 0.0, 0.0, 0.377], ["C", 0.1667, 0.3333, 0.377], ["C", 0.3333, 0.6667, 0.377], ["C", 0.3333, 0.1667, 0.377], ["C", 0.5, 0.5, 0.377], ["C", 0.6667, 0.8333, 0.377], ["C", 0.5, 1.0, 0.377], ["C", 0.6667, 0.3333, 0.377], ["C", 0.8333, 0.6667, 0.377], ["C", 0.8333, 0.1667, 0.377], ["Si", 1.0, 0.5, 0.3398], ["Si", 0.1667, 0.8333, 0.3398], ["Si", 0.0, 0.0, 0.3398], ["Si", 0.1667, 0.3333, 0.3398], ["Si", 0.3333, 0.6667, 0.3398], ["Si", 0.3333, 0.1667, 0.3398], ["Si", 0.5, 0.5, 0.3398], ["Si", 0.6667, 0.8333, 0.3398], ["Si", 0.5, 1.0, 0.3398], ["Si", 0.6667, 0.3333, 0.3398], ["Si", 0.8333, 0.6667, 0.3398], ["Si", 0.8333, 0.1667, 0.3398], ["C", 0.1667, 0.6667, 0.3275], ["C", 0.3333, 0.0, 0.3275], ["C", 0.1667, 0.1667, 0.3275], ["C", 0.3333, 0.5, 0.3275], ["C", 0.5, 0.8333, 0.3275], ["C", 0.5, 0.3333, 0.3275], ["C", 0.6667, 0.6667, 0.3275], ["C", 0.8333, 0.0, 0.3275], ["C", 0.6667, 0.1667, 0.3275], ["C", 0.8333, 0.5, 0.3275], ["C", 0.0, 0.8333, 0.3275], ["C", 0.0, 0.3333, 0.3275], ["H", 0.1667, 0.6667, 0.3065], ["H", 0.3333, 0.0, 0.3065], ["H", 0.1667, 0.1667, 0.3065], ["H", 0.3333, 0.5, 0.3065], ["H", 0.5, 0.8333, 0.3065], ["H", 0.5, 0.3333, 0.3065], ["H", 0.6667, 0.6667, 0.3065], ["H", 0.8333, 0.0, 0.3065], ["H", 0.6667, 0.1667, 0.3065], ["H", 0.8333, 0.5, 0.3065], ["H", 0.0, 0.8333, 0.3065], ["H", 0.0, 0.3333, 0.3065], ["Si", 0.9975, 0.5015, 0.9983], ["Si", 0.1673, 0.834, 0.9972], ["Si", 0.0011, 0.0011, 0.9988], ["Si", 0.1647, 0.3303, 0.9991], ["Si", 0.3397, 0.6661, 0.999], ["Si", 0.336, 0.1736, 0.9982], ["Si", 0.5017, 0.4995, 0.008], ["Si", 0.6644, 0.8353, 0.999], ["Si", 0.4959, 0.9986, 0.9997], ["Si", 0.6737, 0.3351, 0.9954], ["Si", 0.832, 0.6648, 0.9996], ["Si", 0.8317, 0.1655, 0.0079], ["C", 0.1695, 0.667, 0.0103], ["C", 0.3308, 0.0024, 0.0112], ["C", 0.1669, 0.1668, 0.0118], ["C", 0.3317, 0.497, 0.0128], ["C", 0.5, 0.834, 0.0124], ["C", 0.5055, 0.3337, 0.0118], ["C", 0.6673, 0.6702, 0.0127], ["C", 0.8335, 0.9982, 0.0125], ["C", 0.6644, 0.1664, 0.0122], ["C", 0.8335, 0.5, 0.0119], ["C", 0.0006, 0.8334, 0.0111], ["C", 0.0003, 0.3352, 0.0122], ["Si", 0.1671, 0.6678, 0.0481], ["Si", 0.3314, 0.9996, 0.0484], ["Si", 0.1668, 0.1659, 0.0487], ["Si", 0.3324, 0.4991, 0.05], ["Si", 0.4995, 0.8333, 0.049], ["Si", 0.5016, 0.3328, 0.0495], ["Si", 0.667, 0.6677, 0.05], ["Si", 0.8331, 0.999, 0.0499], ["Si", 0.6659, 0.1671, 0.0496], ["Si", 0.8334, 0.4999, 0.0486], ["Si", 0.0014, 0.8334, 0.0484], ["Si", 0.0003, 0.3341, 0.0498], ["C", 0.1667, 0.5, 0.0616], ["C", 0.3333, 0.8333, 0.0616], ["C", 0.1667, 1.0, 0.0616], ["C", 0.3333, 0.3333, 0.0616], ["C", 0.5, 0.6667, 0.0616], ["C", 0.5, 0.1667, 0.0616], ["C", 0.6667, 0.5, 0.0616], ["C", 0.8333, 0.8333, 0.0616], ["C", 0.6667, 1.0, 0.0616], ["C", 0.8333, 0.3333, 0.0616], ["C", 0.0, 0.6667, 0.0616], ["C", 0.0, 0.1667, 0.0616], ["Si", 0.1667, 0.5, 0.0987], ["Si", 0.3333, 0.8333, 0.0987], ["Si", 0.1667, 1.0, 0.0987], ["Si", 0.3333, 0.3333, 0.0987], ["Si", 0.5, 0.6667, 0.0987], ["Si", 0.5, 0.1667, 0.0987], ["Si", 0.6667, 0.5, 0.0987], ["Si", 0.8333, 0.8333, 0.0987], ["Si", 0.6667, 1.0, 0.0987], ["Si", 0.8333, 0.3333, 0.0987], ["Si", 0.0, 0.6667, 0.0987], ["Si", 0.0, 0.1667, 0.0987], ["C", 0.1667, 0.6667, 0.1111], ["C", 0.3333, 0.0, 0.1111], ["C", 0.1667, 0.1667, 0.1111], ["C", 0.3333, 0.5, 0.1111], ["C", 0.5, 0.8333, 0.1111], ["C", 0.5, 0.3333, 0.1111], ["C", 0.6667, 0.6667, 0.1111], ["C", 0.8333, 0.0, 0.1111], ["C", 0.6667, 0.1667, 0.1111], ["C", 0.8333, 0.5, 0.1111], ["C", 0.0, 0.8333, 0.1111], ["C", 0.0, 0.3333, 0.1111], ["Si", 0.1667, 0.6667, 0.1481], ["Si", 0.3333, 0.0, 0.1481], ["Si", 0.1667, 0.1667, 0.1481], ["Si", 0.3333, 0.5, 0.1481], ["Si", 0.5, 0.8333, 0.1481], ["Si", 0.5, 0.3333, 0.1481], ["Si", 0.6667, 0.6667, 0.1481], ["Si", 0.8333, 0.0, 0.1481], ["Si", 0.6667, 0.1667, 0.1481], ["Si", 0.8333, 0.5, 0.1481], ["Si", 0.0, 0.8333, 0.1481], ["Si", 0.0, 0.3333, 0.1481], ["C", 1.0, 0.5, 0.1603], ["C", 0.1667, 0.8333, 0.1603], ["C", 0.0, 0.0, 0.1603], ["C", 0.1667, 0.3333, 0.1603], ["C", 0.3333, 0.6667, 0.1603], ["C", 0.3333, 0.1667, 0.1603], ["C", 0.5, 0.5, 0.1603], ["C", 0.6667, 0.8333, 0.1603], ["C", 0.5, 1.0, 0.1603], ["C", 0.6667, 0.3333, 0.1603], ["C", 0.8333, 0.6667, 0.1603], ["C", 0.8333, 0.1667, 0.1603], ["Si", 1.0, 0.5, 0.1975], ["Si", 0.1667, 0.8333, 0.1975], ["Si", 0.0, 0.0, 0.1975], ["Si", 0.1667, 0.3333, 0.1975], ["Si", 0.3333, 0.6667, 0.1975], ["Si", 0.3333, 0.1667, 0.1975], ["Si", 0.5, 0.5, 0.1975], ["Si", 0.6667, 0.8333, 0.1975], ["Si", 0.5, 1.0, 0.1975], ["Si", 0.6667, 0.3333, 0.1975], ["Si", 0.8333, 0.6667, 0.1975], ["Si", 0.8333, 0.1667, 0.1975], ["C", 0.1667, 0.6667, 0.2098], ["C", 0.3333, 0.0, 0.2098], ["C", 0.1667, 0.1667, 0.2098], ["C", 0.3333, 0.5, 0.2098], ["C", 0.5, 0.8333, 0.2098], ["C", 0.5, 0.3333, 0.2098], ["C", 0.6667, 0.6667, 0.2098], ["C", 0.8333, 0.0, 0.2098], ["C", 0.6667, 0.1667, 0.2098], ["C", 0.8333, 0.5, 0.2098], ["C", 0.0, 0.8333, 0.2098], ["C", 0.0, 0.3333, 0.2098], ["H", 0.1667, 0.6667, 0.2308], ["H", 0.3333, 0.0, 0.2308], ["H", 0.1667, 0.1667, 0.2308], ["H", 0.3333, 0.5, 0.2308], ["H", 0.5, 0.8333, 0.2308], ["H", 0.5, 0.3333, 0.2308], ["H", 0.6667, 0.6667, 0.2308], ["H", 0.8333, 0.0, 0.2308], ["H", 0.6667, 0.1667, 0.2308], ["H", 0.8333, 0.5, 0.2308], ["H", 0.0, 0.8333, 0.2308], ["H", 0.0, 0.3333, 0.2308], ["O", 0.0005, 0.9407, 0.7962], ["Ca", 0.9703, 0.8836, 0.7062], ["O", 0.4599, 0.3258, 0.6782], ["Ca", 0.6347, 0.2839, 0.749], ["O", 0.9962, 0.2129, 0.6644], ["O", 0.9791, 0.7201, 0.627], ["Si", 0.2938, 0.1311, 0.832], ["O", 0.3861, 0.2175, 0.7469], ["O", 0.0933, 0.8399, 0.673], ["O", 0.8716, 0.8102, 0.8426], ["O", 0.0042, 0.5084, 0.5694], ["O", 0.256, 0.758, 0.921], ["O", 0.7952, 0.3506, 0.677], ["O", 0.0032, 0.766, 0.921], ["Ca", 0.3514, 0.6793, 0.8818], ["O", 0.8083, 0.6217, 0.703], ["O", 0.8191, 0.9418, 0.6812], ["Ca", 0.6859, 0.001, 0.593], ["N", 0.2855, 0.3532, 0.6212], ["Ca", 0.1793, 0.4667, 0.649], ["O", 0.5404, 0.6031, 0.869], ["Si", 0.5762, 0.7785, 0.7675], ["O", 0.4062, 0.1859, 0.8579], ["O", 0.5394, 0.8835, 0.8621], ["O", 0.7623, 0.8246, 0.8969], ["Ca", 0.4097, 0.423, 0.7767], ["Ca", 0.2243, 0.1971, 0.6666], ["O", 0.8517, 0.0244, 0.8235], ["N", 0.1234, 0.06, 0.8447], ["Ca", 0.9399, 0.584, 0.6702], ["O", 0.5093, 0.0015, 0.5704], ["O", 0.5014, 0.6846, 0.6954], ["Ca", 0.8343, 0.8025, 0.6024], ["Si", 0.107, 0.3222, 0.8987], ["O", 0.0012, 0.4457, 0.6222], ["O", 0.1745, 0.8482, 0.57], ["Ca", 0.7561, 0.0303, 0.8868], ["O", 0.4904, 0.6759, 0.9145], ["O", 0.319, 0.4056, 0.7288], ["Ca", 0.8345, 0.2322, 0.9459], ["O", 0.249, 0.0089, 0.9226], ["O", 0.777, 0.0209, 0.6336], ["O", 0.5189, 0.9618, 0.6764], ["O", 0.1617, 0.3377, 0.9678], ["Si", 0.9032, 0.0407, 0.6553], ["O", 0.1677, 0.1224, 0.7092], ["Ca", 0.8314, 0.5297, 0.9376], ["Ca", 0.4461, 0.4933, 0.9439], ["Ca", 0.0153, 0.9203, 0.8818], ["O", 0.8733, 0.4587, 0.7366], ["O", 0.8218, 0.6541, 0.5704], ["Ca", 0.4901, 0.0444, 0.8456], ["O", 0.6797, 0.5277, 0.7497], ["O", 0.2417, 0.9555, 0.6289], ["O", 0.4905, 0.9979, 0.9686], ["O", 0.6805, 0.1557, 0.723], ["O", 0.9897, 0.4905, 0.9667], ["O", 0.6595, 0.0769, 0.9203], ["Ca", 0.2313, 0.0571, 0.7798], ["Si", 0.0781, 0.8769, 0.6423], ["Ca", 0.8122, 0.2557, 0.6415], ["N", 0.0143, 0.9928, 0.6395], ["Ca", 0.5496, 0.5137, 0.7064], ["Ca", 0.1732, 0.113, 0.6019], ["O", 0.993, 0.0057, 0.5717], ["Ca", 0.634, 0.9284, 0.7123], ["Si", 0.9692, 0.965, 0.8273], ["O", 0.1651, 0.8303, 0.9649], ["O", 0.9978, 0.367, 0.9139], ["Si", 0.6163, 0.6624, 0.8976], ["O", 0.3068, 0.6275, 0.5702], ["O", 0.3473, 0.7, 0.6315], ["Ca", 0.4372, 0.6007, 0.6027], ["Ca", 0.8349, 0.8268, 0.9413], ["N", 0.6812, 0.3234, 0.9629], ["Ca", 0.5853, 0.7976, 0.6565], ["Ca", 0.1645, 0.1558, 0.94], ["Ca", 0.5053, 0.8538, 0.9404], ["O", 0.3503, 0.2057, 0.967], ["O", 0.3325, 0.1841, 0.5689], ["Ca", 0.5671, 0.1857, 0.6855], ["O", 0.0171, 0.1416, 0.8989], ["O", 0.6575, 0.8132, 0.571], ["Ca", 0.4907, 0.1473, 0.9387], ["O", 0.1822, 0.4212, 0.8728], ["O", 0.3628, 0.6511, 0.968], ["Ca", 0.1716, 0.5294, 0.9416], ["O", 0.6711, 0.84, 0.9675], ["O", 0.9551, 0.7472, 0.7449], ["N", 0.7384, 0.8933, 0.7568], ["O", 0.8524, 0.1839, 0.5703], ["Ca", 0.0678, 0.3624, 0.5894], ["O", 0.6344, 0.661, 0.6267], ["O", 0.3264, 0.0111, 0.8167], ["Ca", 0.9212, 0.0863, 0.7792], ["Ca", 0.2994, 0.8153, 0.6643], ["Ca", 0.9089, 0.3163, 0.7072], ["Ca", 0.8269, 0.4839, 0.5976], ["Ca", 0.6518, 0.7868, 0.8369], ["O", 0.1343, 0.1871, 0.7582], ["Ca", 0.1835, 0.7164, 0.6011], ["O", 0.6465, 0.3038, 0.624], ["O", 0.1416, 0.5738, 0.685], ["Si", 0.8381, 0.589, 0.7331], ["Ca", 0.2996, 0.6025, 0.7173], ["Si", 0.1703, 0.8409, 0.9317], ["Si", 0.2481, 0.2302, 0.7335], ["Ca", 0.3579, 0.3747, 0.8564], ["O", 0.6479, 0.5578, 0.9167], ["O", 0.6568, 0.3307, 0.569], ["N", 0.3415, 0.2755, 0.8113], ["O", 0.5666, 0.6784, 0.7926], ["Ca", 0.4858, 0.1622, 0.595], ["O", 0.8127, 0.6599, 0.9685], ["O", 0.2513, 0.372, 0.9181], ["Ca", 0.8186, 0.7382, 0.7783], ["O", 0.4287, 0.7357, 0.7533], ["O", 0.9913, 0.0063, 0.9673], ["Ca", 0.5333, 0.424, 0.6388]]}, "definitions": "The barrier for holes is the channel's valence edge less the insulator's, and that for electrons is the insulator's conduction edge less the channel's. By our own rule, the glass's valence edge passes over one filled level for every 20 anions, which in oxides usually puts it 0.2 to 0.7 eV under the highest, and with nitrogen can put it further. Its conduction edge passes over up to as many empty levels that are spread over fewer than ten atoms.", "notes_on_the_results": {"known_limit": "Against 12 measured cases on GaN and SiC, ten of this method's conduction edges were within about 0.8 eV, as often high as low. MgO's was about 3 eV too low, and that of an oxide of Al and Ti 1.5 eV too high. So a change in the barrier for electrons between insulators was no better than predicting none. "}, "run_times": ["r²SCAN and HSE06 on the channel's crystal (8 atoms): 8 s on 16 vCPUs (Intel Xeon).", "melt, quench and vibrations of the glass with PET-MAD, 6 runs (116 atoms): 1,900 to 2,046 s each on 4 vCPUs (AMD EPYC).", "r²SCAN relaxation of the glass in the DFT code, 6 runs (116 atoms): 122 to 689 s each on 16 vCPUs (AMD EPYC, Intel Xeon).", "levels of the glass in the DFT code, once with HSE06 and twice with dielectric-dependent PBE0, 6 runs (116 atoms): 315 to 653 s each on 16 vCPUs (AMD EPYC, Intel Xeon).", "melt and quench of the insulator on the channel with PET-MAD, 10 runs (287 atoms): 526 to 1,738 s each on 16 vCPUs (AMD EPYC, Intel Xeon).", "r²SCAN relaxation of the stack in the DFT code, 10 runs (383 atoms): 188 to 873 s each on 16 vCPUs (AMD EPYC, Intel Xeon)."]}